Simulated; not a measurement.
{"formula": "ScRh3B", "space_group": "Pm-3m", "property": "surface energy and work function", "of": {"face": "(1 0 0)", "terminations": ["ScRh, with Rh2B at 2.05 Å beneath it as cut", "Rh2B, with ScRh at 2.05 Å beneath it as cut"]}, "method": {"name": "r²SCAN on a slab", "program": "dft", "known_error": "In our r²SCAN tests, work functions were 0.2 eV too low on average and up to 0.7 (37 faces of 16 crystals), and five elements' mean surface energies within 21% of measurement; compounds' are untested."}, "notes": ["The surface stress is rough: in our test on one face of a metal, it went from 0.8 to 1.9 N/m with the mesh and the thickness.", "The cut breaks 23.9 Rh–Rh (2.89 Å), 23.9 Sc–Rh (2.89 Å) and 6.0 Rh–B (2.05 Å) bonds per nm², for the two new faces together.", "The slab's two sides differ, so its energy and stress are their means, and any pair of numbers is in the order of the terminations.", "The slab is bare and stoichiometric. A learned potential (PET-OMat) chose its cut and starting positions, from which r²SCAN relaxed it, with its middle held. A reconstruction may have been missed, and no other thickness was tried."], "structure": {"cell": {"a": 4.091}, "sites": [["Sc", "1a", 0, 0, 0], ["Rh", "3c", 0, 0.5, 0.5], ["B", "1b", 0.5, 0.5, 0.5]], "relaxed_in": "r²SCAN", "starting_structure": "a measured one from the Crystallography Open Database", "slab": {"atoms": 20, "thickness_A": 16.4, "surface_cell": {"a": 4.09, "b": 4.09, "gamma": 90.0}}}, "values": {"mean_surface_energy_J_per_m2": 2.23, "work_function_eV": [4.28, 5.4], "mean_tensile_surface_stress_averaged_over_directions_N_per_m": 1.6, "outer_atoms_move_out_from_slab_middle_A": [{"Sc": -0.25, "Rh": 0.0}, {"Rh": -0.16, "B": 0.14}]}, "ground_state": {"method": "r²SCAN", "program": "dft", "energy_above_hull_meV_per_atom": 0, "magnetic_order": "none"}, "run_times": {"this_property": ["The learned potential PET-OMat, first guess at the structure, which DFT may not use (5 atoms): 9 s on 4 vCPUs (AMD EPYC).", "The learned potential PET-OMat, screening and relaxations of candidate slabs, 3 runs (at most 112 atoms): from 28 s (1 face) to 2.3 min (7 faces) on 16 vCPUs (AMD EPYC), summing to 3.3 min.", "r²SCAN relaxation in a fixed cell, 3 runs (cell with vacuum): from 66 s (25 atoms, 63 k-points, 6 steps) to 86 s (20 atoms, 81 k-points, 6 steps) on 4 vCPUs (Intel Xeon), summing to 3.8 min.", "r²SCAN relaxation in a fixed cell, 2 runs (cell with vacuum, 5 steps): 44 s (50 atoms, 35 k-points) and 64 s (60 atoms, 28 k-points) on 16 vCPUs (AMD EPYC).", "r²SCAN single point, 3 runs (cell with vacuum): from 14 s (20 atoms, 196 k-points) to 64 s (60 atoms, 60 k-points) on 16 vCPUs (AMD EPYC), summing to 2.2 min.", "r²SCAN single point, 7 runs: from 17 s (5 atoms, 3,136 k-points) to 1.7 min (25 atoms, 140 k-points, cell with vacuum) on 4 vCPUs, summing to 7.1 min.", "Together these used 2.7 vCPU-hours.", "These runs were for 5 cuts of its faces together."]}}